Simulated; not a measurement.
{"material": "amorphous Al₃₈Y₂₃Si₂₁B₁₈ oxide", "family": "silicate glasses and oxynitrides", "design": {"base": "Al", "second": "Si", "second_percent": 21, "third": "Y", "third_percent": 23, "fourth": "B", "fourth_percent": 18, "nitrogen": 0}, "nominal_atomic_percent": {"Al": 14.59, "B": 6.91, "O": 61.61, "Si": 8.06, "Y": 8.83}, "method": "One cell of this glass, which learned potentials quenched from the melt and DFT then relaxed. One cell's values scatter about the glass's. Springs kept the hot anions from pairing. So fast a quench leaves more disorder than a real glass has, and the composition may really crystallise or unmix. VASP then calculated the cells in r²SCAN+rVV10 at one k-point, without spin. A cell counts as relaxed if no force is over 0.15 eV/Å. A learned potential proposes how the ions follow a strain or a field, and directions in which it slides are pinned. That can leave one cell's modulus a fifth too high. The moduli are Voigt's averages, an upper bound. Neighbours are counted within 1.32 times the cation's usual distance to its three nearest anions, and their means are over the cations. The mean bond length averages each kind of bond's median. The formation energy is from the elements' crystals and molecules, whose runs had their own cutoff and k-meshes, with no correction. The electrons' responses are plain r²SCAN's. The spectrum is of independent electrons on a finer mesh, with the empty bands raised by HSE06's shift. Tauc's line is fitted where α is 30,000 to 200,000 per cm, and no gap is given where it ends well below the cells' lowest transitions. The index is at 633 nm, from ε∞ in a finite field, with that spectrum's dispersion.", "check_against_measurements": {"summary": "Against measurements on dense films and bulk glasses of oxides and oxynitrides, this method's mean error, and its root-mean-square error in a change, were: density 1% low and 5% (45 cases); Young's modulus 18% low and 21% (29 cases); index 1% high and 3% (34 cases); dielectric constant κ 3% low and 37% (76 cases); Tauc gap 13% low and 23% (31 cases, and 1 with no value). Over amorphous materials of all sorts, they were 1% high and 2% for 50 bond lengths, and 1% high and 13% for 53 coordination numbers. No formation energy or thermal conductivity was compared.", "properties": {"density": {"bar": "met", "least_change_taken_as_resolved": "12%"}, "Young's modulus": {"bar": "missed, with an error in a change of 21% (23% among films), against a bar of 11% and 64% for predicting no change", "least_change_taken_as_resolved": "26%"}, "refractive index": {"bar": "missed, with an error in a change of 4.1% among films, against a bar of 3.5% and 19% for predicting no change", "least_change_taken_as_resolved": "7%"}, "dielectric constant κ": {"bar": "missed, with an error in a change of 37% (45% among films), against a bar of 15% and 90% for predicting no change", "least_change_taken_as_resolved": "45%"}, "Tauc gap": {"bar": "missed, with an error in a change of 23%, against a bar of 9% and 39% for predicting no change", "least_change_taken_as_resolved": "26%"}, "mean bond length": {"bar": "missed, with an error in a change of 2.7% among films, against a bar of 2% and 22% for predicting no change", "least_change_taken_as_resolved": "4%"}, "mean coordination number": {"bar": "missed, with an error in a change of 13% (15% among films), against a bar of 10% and 69% for predicting no change", "least_change_taken_as_resolved": "17%"}}}, "atoms_in_the_cell": {"Al": 14, "B": 7, "O": 61, "Si": 8, "Y": 9}, "density_g_per_cm3": 3.372, "youngs_modulus_gpa": 106.03, "mean_coordination": 4.579, "mean_bond_length_angstrom": 1.901, "formation_energy_ev_per_atom": -3.224, "static_dielectric_constant": 8.235, "refractive_index": 1.687, "tauc_gap_ev": 6.226, "bulk_modulus_gpa": 84.005, "shear_modulus_gpa": 41.109, "electronic_dielectric_constant": 2.802, "hse06_gap_between_levels_at_gamma_ev": 5.982, "failures": [], "structure_from_the_learned_potential": {"cubic_cell_side_angstrom": 10.656, "positions_angstrom": {"Al": [[4.225, 5.984, 2.149], [8.407, 8.85, 8.204], [2.036, 2.127, 10.17], [6.149, 9.829, 0.934], [3.749, 5.269, 9.908], [8.22, 1.297, 2.412], [6.095, 2.832, 3.561], [4.534, 2.99, 8.509], [4.872, 8.104, 9.106], [0.704, 1.464, 7.144], [4.998, 0.044, 4.318], [1.881, 6.759, 8.48], [1.803, 3.918, 7.739], [9.388, 3.265, 7.73]], "B": [[1.837, 5.7, 5.569], [6.465, 4.706, 1.742], [0.832, 7.808, 5.159], [0.699, 9.306, 7.788], [4.986, 7.103, 6.562], [5.135, 5.055, 4.838], [8.8, 5.133, 9.567]], "O": [[9.657, 1.097, 6.44], [2.053, 4.957, 9.239], [7.795, 3.214, 6.997], [7.63, 5.762, 9.734], [7.143, 8.839, 2.158], [3.717, 2.742, 10.115], [1.011, 9.133, 5.026], [4.459, 5.323, 3.731], [7.681, 5.059, 2.229], [8.29, 5.618, 5.344], [0.277, 9.58, 0.087], [5.389, 5.868, 5.927], [0.584, 7.09, 9.725], [9.083, 2.367, 1.368], [5.127, 4.596, 8.953], [5.632, 1.656, 8.071], [7.195, 10.217, 8.035], [4.154, 7.964, 6.069], [5.971, 8.376, 10.475], [4.587, 0.664, 5.881], [1.279, 10.527, 7.749], [1.791, 1.218, 5.697], [5.628, 7.178, 7.791], [0.283, 3.33, 6.94], [3.444, 3.387, 7.178], [4.558, 10.065, 1.729], [0.432, 4.865, 2.767], [4.556, 9.709, 8.353], [3.116, 5.371, 0.948], [9.895, 7.212, 1.162], [6.629, 10.143, 4.54], [1.842, 5.654, 6.946], [10.645, 2.777, 4.058], [8.275, 8.121, 4.39], [0.783, 3.062, 0.359], [8.721, 8.364, 9.893], [6.762, 0.716, 1.738], [10.338, 7.206, 5.609], [3.565, 9.744, 3.996], [2.52, 2.883, 3.076], [1.608, 2.229, 8.53], [8.841, 10.546, 3.349], [5.741, 0.366, 10.261], [3.501, 7.006, 9.352], [0.584, 0.44, 2.295], [10.038, 9.147, 7.825], [2.364, 0.647, 0.396], [5.902, 3.462, 1.93], [1.91, 4.464, 4.939], [5.714, 5.706, 1.181], [8.066, 7.536, 7.042], [1.815, 6.866, 4.863], [4.209, 7.633, 2.47], [4.877, 1.6, 3.482], [9.43, 2.363, 9.282], [9.496, 4.584, 10.653], [5.62, 3.752, 4.982], [7.752, 2.366, 3.849], [9.237, 4.958, 8.299], [2.123, 9.024, 1.785], [1.644, 8.288, 7.64]], "Si": [[9.832, 2.923, 0.071], [10.238, 8.131, 10.517], [3.555, 9.05, 2.522], [1.302, 10.29, 1.154], [5.74, 0.138, 8.672], [8.739, 7.151, 5.612], [7.709, 9.389, 3.583], [1.249, 3.697, 3.574]], "Y": [[7.582, 7.066, 0.857], [3.451, 2.495, 5.167], [2.976, 9.762, 6.355], [0.186, 0.485, 4.36], [0.885, 5.47, 0.688], [4.576, 1.587, 1.192], [7.5, 1.218, 6.343], [9.066, 4.285, 3.773], [7.0, 5.34, 7.55]]}}, "structure_relaxed_by_dft": {"cubic_cell_side_angstrom": 10.651, "positions_angstrom": {"Al": [[4.22, 5.984, 2.158], [8.386, 8.848, 8.204], [2.041, 2.133, 10.165], [6.148, 9.828, 0.936], [3.744, 5.274, 9.907], [8.234, 1.291, 2.41], [6.109, 2.826, 3.565], [4.537, 2.995, 8.508], [4.861, 8.108, 9.106], [0.704, 1.462, 7.142], [4.997, 0.037, 4.321], [1.875, 6.749, 8.471], [1.808, 3.915, 7.732], [9.384, 3.271, 7.724]], "B": [[1.841, 5.689, 5.558], [6.471, 4.71, 1.758], [0.824, 7.797, 5.157], [0.685, 9.293, 7.779], [4.981, 7.118, 6.549], [5.141, 5.052, 4.839], [8.798, 5.142, 9.556]], "O": [[9.653, 1.096, 6.431], [2.051, 4.956, 9.232], [7.786, 3.211, 7.003], [7.621, 5.766, 9.727], [7.137, 8.831, 2.158], [3.72, 2.756, 10.117], [0.992, 9.125, 5.029], [4.456, 5.304, 3.73], [7.691, 5.067, 2.245], [8.273, 5.602, 5.351], [0.281, 9.575, 0.068], [5.391, 5.879, 5.919], [0.574, 7.081, 9.705], [9.081, 2.377, 1.373], [5.121, 4.606, 8.948], [5.629, 1.663, 8.074], [7.177, 10.209, 8.03], [4.154, 7.976, 6.04], [5.961, 8.376, 10.472], [4.598, 0.665, 5.886], [1.263, 10.519, 7.749], [1.799, 1.212, 5.699], [5.612, 7.19, 7.787], [0.286, 3.329, 6.938], [3.451, 3.391, 7.172], [4.567, 10.063, 1.748], [0.437, 4.853, 2.76], [4.538, 9.711, 8.355], [3.113, 5.379, 0.951], [9.893, 7.21, 1.157], [6.622, 10.122, 4.544], [1.851, 5.647, 6.938], [0.001, 2.76, 4.047], [8.27, 8.102, 4.387], [0.788, 3.063, 0.357], [8.708, 8.365, 9.891], [6.775, 0.711, 1.736], [10.328, 7.184, 5.611], [3.541, 9.763, 4.0], [2.54, 2.87, 3.059], [1.624, 2.226, 8.521], [8.84, 10.533, 3.357], [5.724, 0.367, 10.26], [3.492, 7.006, 9.342], [0.563, 0.441, 2.274], [10.018, 9.132, 7.822], [2.363, 0.649, 0.385], [5.914, 3.46, 1.935], [1.912, 4.45, 4.928], [5.714, 5.714, 1.199], [8.053, 7.535, 7.039], [1.806, 6.853, 4.849], [4.196, 7.628, 2.5], [4.898, 1.593, 3.489], [9.428, 2.369, 9.275], [9.494, 4.59, 10.646], [5.638, 3.75, 4.986], [7.766, 2.356, 3.848], [9.234, 4.964, 8.286], [2.127, 9.027, 1.774], [1.636, 8.276, 7.627]], "Si": [[9.829, 2.93, 0.074], [10.229, 8.128, 10.5], [3.551, 9.052, 2.532], [1.3, 10.288, 1.138], [5.729, 0.144, 8.669], [8.729, 7.136, 5.614], [7.706, 9.375, 3.586], [1.261, 3.681, 3.56]], "Y": [[7.581, 7.062, 0.858], [3.464, 2.488, 5.167], [2.972, 9.772, 6.362], [0.199, 0.471, 4.352], [0.879, 5.478, 0.696], [4.585, 1.596, 1.2], [7.497, 1.22, 6.33], [9.068, 4.275, 3.785], [6.984, 5.339, 7.547]]}}, "run_times": ["melt and quench on the learned potential PET-MAD-S 1.6 (with VASP's single points, to correct its pressure), 6 runs (99 atoms): 2,499 to 7,925 s each on 4 vCPUs (AMD EPYC, Intel Xeon).", "r²SCAN+rVV10 relaxation in VASP, 6 runs (99 atoms): 199 to 1,339 s each on 16 vCPUs (AMD EPYC, Intel Xeon).", "r²SCAN response to a field in VASP, 4 runs (99 atoms): 855 to 1,438 s each on 16 vCPUs (AMD EPYC, Intel Xeon).", "r²SCAN+rVV10 force constants in VASP, 4 runs (99 atoms): 439 to 877 s each on 16 vCPUs (AMD EPYC, Intel Xeon).", "r²SCAN+rVV10 elastic constants in VASP, 6 runs (99 atoms): 618 to 1,548 s each on 16 vCPUs (AMD EPYC, Intel Xeon).", "HSE06 levels in VASP, 4 runs (99 atoms): 167 to 265 s each on 16 vCPUs (AMD EPYC).", "r²SCAN optical spectrum in VASP, 4 runs (99 atoms): 470 to 594 s each on 16 vCPUs (AMD EPYC, Intel Xeon)."]}